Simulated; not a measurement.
{"formula": "Y3Mg3PdGa2", "space_group": "P-62m", "property": "surface energy and work function", "of": {"face": "(1 0 -1 0)", "termination": "Y, with Ga at 0.52 Å beneath it as cut"}, "method": {"name": "r²SCAN on a slab", "program": "dft", "known_error": "In our r²SCAN tests, work functions were 0.2 eV too low on average and up to 0.7 (37 faces of 16 crystals), and five elements' mean surface energies within 21% of measurement; compounds' are untested."}, "notes": ["The surface stress is rough: in our test on one face of a metal, it went from 0.8 to 1.9 N/m with the mesh and the thickness.", "The cut breaks 12.7 Y–Ga (3.08 Å), 12.7 Y–Mg (3.32 Å) and 6.3 Mg–Ga (2.85 Å) bonds per nm², for the two new faces together.", "The slab is bare and stoichiometric. A learned potential (PET-OMat) chose its cut and starting positions, from which r²SCAN relaxed it. A reconstruction may have been missed, and no other thickness was tried."], "values": {"surface_energy_J_per_m2": 1.4, "work_function_eV": 3.16, "tensile_surface_stress_averaged_over_directions_N_per_m": 0.4, "outer_atoms_move_out_from_slab_middle_A": {"Y": -0.15}}, "structure": {"cell": {"a": 7.324, "c": 4.312}, "sites": [["Y", "3f", 0.4152, 0, 0], ["Mg", "3g", 0.7601, 0, 0.5], ["Pd", "1a", 0, 0, 0], ["Ga", "2d", "1/3", "2/3", 0.5]], "relaxed_in": "r²SCAN", "starting_structure": "a calculated one from the Open Quantum Materials Database", "slab": {"atoms": 18, "thickness_A": 12.7, "surface_cell": {"a": 4.31, "b": 7.32, "gamma": 90.0}}}, "ground_state": {"method": "r²SCAN", "program": "dft", "energy_above_hull_meV_per_atom": 0, "magnetic_order": "none"}, "notes_on_the_results": {"notes": ["Another cut of this face gives 1.28 J/m², as the mean of its two sides.", "Another cut of this face gives 1.29 J/m², as the mean of its two sides."]}, "run_times": {"this_property": ["The learned potential PET-OMat, first guess at the structure, which DFT may not use (9 atoms): 7 s on 4 vCPUs (AMD EPYC).", "The learned potential PET-OMat, screening and relaxations of candidate slabs, 3 runs (at most 112 atoms): from 20 s (1 face) to 3.4 min (11 faces) on 16 vCPUs (AMD EPYC), summing to 4.3 min.", "r²SCAN relaxation in a fixed cell, 6 runs (cell with vacuum): from 16 s (27 atoms, 25 k-points, 4 steps) to 1.8 min (54 atoms, 18 k-points, 5 steps) on 16 vCPUs (AMD EPYC), summing to 4.5 min.", "r²SCAN single point, 8 runs: from 37 s (27 atoms, 65 k-points, cell with vacuum) to 99 s (54 atoms, 39 k-points, cell with vacuum) on 16 vCPUs, summing to 8.2 min.", "r²SCAN single point, 3 runs (9 atoms): from 53 s (1,024 k-points) to 2.3 min (1,144 k-points) on 4 vCPUs (Intel Xeon), summing to 5.3 min.", "Together these used 4.9 vCPU-hours.", "These runs were for 6 cuts of its faces together."]}}